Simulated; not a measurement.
{"formula": "Cs2BiInBr6", "space_group": "P2_1/c", "property": "band gap", "method": {"name": "HSE06, without phonons or spin–orbit coupling, but for the values that name the coupling", "program": "dft", "known_error": "In our tests on 56 compounds of Tl, Pb or Bi, HSE06 without spin–orbit coupling missed the measured gap by 0.5 eV on average, and was usually too wide."}, "notes": ["The change that spin–orbit coupling makes to the gap is from HSE06 made self-consistent with it.", "The gap with the coupling is the one to compare with measurement.", "In our tests on 16 gaps under 4 eV, HSE06 with the coupling was 0.2 eV narrower than measured on average, and it can be 1 eV narrower in an ionic crystal.", "The remaining notes are on the crystal's structure and ground state.", "The ground state's two gaps alone don't show whether spin–orbit coupling has inverted the bands."], "structure": {"cell": {"a": 7.873, "b": 8.494, "c": 14.175, "beta": 124.13}, "sites": [["Cs", "4e", 0.2213, 0.0694, 0.7479], ["Bi", "2a", 0, 0, 0], ["In", "2d", 0.5, 0, 0.5], ["Br", "4e", 0.1547, 0.2124, 0.4699], ["Br", "4e", 0.268, 0.685, 0.4676], ["Br", "4e", 0.301, 0.0045, 0.2412]], "relaxed_in": "r²SCAN+rVV10", "starting_structure": "a calculated one from the Alexandria database"}, "values": {"band_gap_eV": 1.48, "gap_type": "direct", "valence_top_at": "Γ", "conduction_bottom_at": "Γ", "least_direct_gap_eV": 1.48, "band_gap_with_spin_orbit_eV": 0.47, "least_direct_gap_with_spin_orbit_eV": 0.47}, "ground_state": {"method": "r²SCAN+rVV10", "program": "dft", "energy_above_hull_meV_per_atom": 66, "band_gap_eV": 1.2, "band_gap_with_spin_orbit_eV": 0.26, "magnetic_order": "none"}, "run_times": {"this_property": ["HSE06 single point with band energies, 2 runs (20 atoms, bands at 3 k-points): 29 s (12 k-points) and 38 s (18 k-points) on 32 vCPUs (Intel Xeon).", "HSE06 single point with band energies (20 atoms, 6 k-points, bands at 4 k-points): 14 s on 16 vCPUs (AMD EPYC).", "HSE06+SOC single point (20 atoms, 12 k-points): 1.9 min on 32 vCPUs (Intel Xeon).", "HSE06+SOC single point with band energies (20 atoms, 12 k-points, bands at 5 k-points): 3.9 min on 32 vCPUs (Intel Xeon).", "Together these used 3.8 vCPU-hours."]}}